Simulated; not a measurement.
{"what": "The least recoil energy that knocks O off a surface, as in sputtering and in the ion step of plasma atomic layer etching", "surface": "bare Ge(100), with buckled dimers (p(2×2)), then modified (added O: 8 in the cell, or 6.3 per nm²)", "kick": "It's given to the O atom, along the outward normal.", "series": "Other records change the material, its ending, the modifier, its coverage, the kicked atoms or the angle.", "method": "Born–Oppenheimer molecular dynamics in plane-wave PAW DFT, with r²SCAN in VASP, a cutoff of 400 eV and no dipole correction. It has a shifted 2×2 mesh, Gaussian smearing of 0.08 eV, whose free energy it follows, and the PAW files Ge, H and O.", "search": "The kicked atoms are given one common velocity, and the rest start still, at 0 K. Velocity Verlet moves them on VASP's forces, with no thermostat and a time step that keeps each move under about 0.1 Å. As bonds stretch, the electrons are solved again from spin-polarised starts, and a lower state is taken. A trial near the threshold then goes back to about where that state became the lower. The energy that it still gains is added to the outward motion of the kicked atoms and their ligands. A trial ends once the leading atom has turned back, or has come clear, with whatever it carries, by 2.5 Å more than the covalent radii's sum and at least 4 Å, or by 0.8 Å less once it's over the whole slab and pulled by under 0.2 eV/Å. One that does neither in 1.6 ps or 700 steps, or that nears the slab's next image, counts as not leaving. One that is clear counts as leaving if it has energy to spare. That is its kinetic energy along the normal, less the binding that remains and the numerical drift of the total energy, of which a hot molecule, or one with atoms that weren't kicked, is charged only its rise's share. The binding comes from the slab and the fragment calculated apart, each neutral and as it stands. Kicks are tried until one that takes it off and one that doesn't lie within 6%. That assumes that a stronger kick never does less, which can fail where the atom runs into others or can take them with it. Where that seemed likely, a weaker kick was tried too.", "limits": "This is one site and one direction, and counts only the first flight. What leaves is taken to be neutral, and the electrons stay in their lowest state that was found. Their total spin is free to change, which a real flight may be too quick for, and would then cost more. There are no vibrations, which would spread the threshold, and no spin–orbit coupling, which would lower it for a heavy open-shell atom. It isn't the ion energy at which sputtering begins, since an ion passes on only part of its energy, and that has to be turned outwards.", "check_against_measurements": "Three thresholds in r²SCAN were checked against electron-beam damage. A threshold's largest part is the energy to free an atom, which was checked by 24 elements' cohesive energies, without zero-point or spin–orbit terms. In r²SCAN those are a mean of 0.36 eV (6%) off, and the differences between elements 0.51 eV (25%), of which 94% have the right sign. The three thresholds meet the marks that were set beforehand, but those differences miss theirs, of 20%, so a comparison between elemental solids is rough. Its bonds to other elements weren't checked.", "slab": "Ge₅₆H₁₆O₈, over 128 Å². The slab was cut from the bulk crystal, with 7 atomic layers and an H-capped back. The lowest 2 layers and their H are held. Of the surface before its modification: The p(2×2) buckling stands in for the real face's closely related c(4×2). The modified layer is the lowest, in r²SCAN+rVV10 in our DFT code, of those that learned potentials proposed after 10,077 trial structures. A plasma leaves a layer that is less ordered, and often thicker. Its lattice is r²SCAN+rVV10's, from our DFT code. Its free atoms were relaxed in r²SCAN in VASP, to a largest force of 0.03 eV/Å.", "threshold_in_r²SCAN": {"eV": 8.5, "between_eV": [8.279, 8.725], "found": "as the middle of those two kicks, to within 2.6%", "the_O_leaves_just_above_it_as": "O", "ratio_to_the_frozen_removal_energy": 1.2, "note": "After a kick of 8.279 eV, O turns back, with any bonds to the slab stretched far or broken. It then still has 0.6 eV of sideways motion, and wasn't followed further, so it might bounce off, and a kick under this threshold remove it in the end."}, "the_kicked_atoms": {"about": "In r²SCAN, before the kick. Bonds are judged by distance, up to 1.25 times the covalent radii's sum, but none is counted between a compound's cations, and only one for an H on a non-metal. Bader's charges scatter by about 0.1 e between like atoms, and divide a bond between the host's own atoms unreliably.", "kicked_mass_Da": 16.0, "depth_of_the_O_under_the_highest_atom_Å": 0.89, "bonds_to_the_rest_Å": {"O–Ge": [1.78, 1.81]}, "in_the_way": "Going straight, a kicked O would pass 1.58 Å from Ge 63. They're 1.81 Å apart at rest, and their covalent radii sum to 1.86. So it probably has to squeeze past, and the threshold may not be a measure of its bonds alone.", "Bader_charges_e": {"the_kicked_O": -1.19, "mean_of_the_atoms_that_hold_it": {"Ge": 1.44}}, "the_slab's_gap_on_these_k_points_eV": 0.28}, "frozen_removal_energy": {"about": "The energy to take the kicked atoms far away with every atom frozen, theirs and the slab's, as single points on the r²SCAN structure. The slab and the free atoms are each neutral, and each the lowest that a few starting spins led to. The other methods start from r²SCAN's electronic states, and only rVV10 has long-range dispersion. Nothing relaxes, so it's more than a desorption energy.", "eV": {"r²SCAN": 7.08, "r²SCAN+rVV10": 7.13, "PBEsol": 7.39, "RPBE": 6.5, "HSE06": 6.92}, "the_methods": "agree that it costs energy", "spread_eV": 0.88, "spread_%_of_r²SCAN's": 12.5, "moments_in_r²SCAN_μB": {"free O": 2, "the slab that is left": 0.71}, "note": "A level of the slab's is partly filled, by the smearing or at only some k-points, so its moment isn't an isolated vacancy's."}, "trials_in_r²SCAN": [{"kick_eV": 8.279, "outcome": "the O turned back, while still moving fast sideways", "after_fs": 180, "steps_calculated": 87, "highest_rise_Å": 4.57, "gained_by_changes_of_spin_state_eV": 0.03, "drift_of_the_total_energy_%_of_the_kick": 1.3}, {"kick_eV": 8.725, "outcome": "O leaves", "after_fs": 90, "steps_calculated": 60, "highest_rise_Å": 4.68, "kinetic_energy_along_the_normal_eV": 0.85, "binding_that_remains_eV": 0.27, "spare_eV": 0.5, "gained_by_changes_of_spin_state_eV": 0.03, "drift_of_the_total_energy_%_of_the_kick": 0.8}, {"kick_eV": 9.194, "outcome": "O leaves", "after_fs": 74, "steps_calculated": 56, "highest_rise_Å": 4.49, "kinetic_energy_along_the_normal_eV": 1.53, "binding_that_remains_eV": 0.28, "spare_eV": 1.21, "gained_by_changes_of_spin_state_eV": 0.03, "drift_of_the_total_energy_%_of_the_kick": 0.4}, {"kick_eV": 10.21, "outcome": "O leaves", "after_fs": 59, "steps_calculated": 53, "highest_rise_Å": 4.3, "kinetic_energy_along_the_normal_eV": 2.78, "binding_that_remains_eV": 0.25, "spare_eV": 2.47, "gained_by_changes_of_spin_state_eV": 0.04, "drift_of_the_total_energy_%_of_the_kick": 0.6}], "the_slowest_flight_that_left": {"about": "In r²SCAN, after the kick of 8.725 eV. The rise, the kinetic energy and the pull are along the normal, for the centre of mass of the kicked atoms with any ligands that hung on them, less any that have broken away. Their moment is that within the PAW spheres, which hold only part of it.", "columns": ["fs", "rise_Å", "kinetic_energy_eV", "the_cell's_potential_energy_eV", "pull_back_eV_per_Å", "moment_μB"], "rows": [[5.43, 0.54, 7.0, 1.63, 4.39, 0.0], [11.58, 1.06, 5.14, 2.97, 2.86, 0.0], [18.57, 1.57, 3.77, 4.53, 2.44, 0.48], [26.93, 2.09, 2.79, 5.55, 1.52, 0.83], [34.84, 2.52, 2.24, 5.93, 1.26, 1.07], [45.44, 3.03, 1.7, 6.44, 0.82, 1.19], [57.07, 3.53, 1.34, 6.72, 0.66, 1.24], [69.58, 4.0, 1.07, 7.04, 0.5, 1.29], [85.17, 4.54, 0.88, 7.21, 0.22, 1.34]], "hardest_pull_eV_per_Å": 4.52, "at_a_rise_of_Å": 0.45, "as_O_comes_clear": {"angle_from_the_normal_deg": 35, "kinetic_energy_of_its_sideways_motion_eV": 0.41, "kinetic_energy_of_the_slab_eV": 0.27, "largest_move_of_an_atom_of_the_slab_Å": 0.5}}, "least_energy_of_a_particle_that_could_give_the_kick": {"about": "By the kinematics of one elastic head-on collision, from the r²SCAN threshold. They hold only for one direct hit from behind the atom, as by an electron that has crossed a thin foil, and aren't thresholds for a plasma's ions.", "an_ion_eV": {"He": 13.3, "Ne": 8.62, "Ar": 10.4, "Kr": 15.8, "Xe": 22.0}, "an_electron_keV": 58.6}, "tests_of_the_method": {"The frozen removal energy in r²SCAN on a Γ-centred 3×3 mesh": {"eV": 7.12, "difference_eV": 0.04, "difference_%": 0.5}}, "structure": {"about": "In Å, with atoms counted from 0.", "cell": [[11.313, 0.0, 0.0], [0.0, 11.313, 0.0], [0.0, 0.0, 26.0]], "symbols": ["Ge", "Ge", "Ge", "Ge", "Ge", "Ge", "Ge", "Ge", "Ge", "Ge", "Ge", "Ge", "Ge", "Ge", "Ge", "Ge", "H", "H", "H", "H", "H", "H", "H", "H", "H", "H", "H", "H", "H", "H", "H", "H", "Ge", "Ge", "Ge", "Ge", "Ge", "Ge", "Ge", "Ge", "Ge", "Ge", "Ge", "Ge", "Ge", "Ge", "Ge", "Ge", "Ge", "Ge", "Ge", "Ge", "Ge", "Ge", "Ge", "Ge", "Ge", "Ge", "Ge", "Ge", "Ge", "Ge", "Ge", "Ge", "Ge", "Ge", "O", "O", "Ge", "Ge", "Ge", "Ge", "Ge", "Ge", "O", "O", "O", "O", "O", "O"], "positions": [[8.485, 5.657, 2.938], [0.0, 8.485, 2.938], [8.485, 0.0, 2.938], [0.0, 2.828, 2.938], [2.828, 5.657, 2.938], [5.657, 8.485, 2.938], [2.828, 0.0, 2.938], [5.657, 2.828, 2.938], [9.899, 4.243, 4.352], [1.414, 7.071, 4.352], [9.899, 9.899, 4.352], [1.414, 1.414, 4.352], [4.243, 4.243, 4.352], [7.071, 7.071, 4.352], [4.243, 9.899, 4.352], [7.071, 1.414, 4.352], [7.63, 4.815, 2.007], [9.34, 6.498, 2.007], [0.842, 9.34, 2.007], [10.472, 7.63, 2.007], [7.648, 10.459, 2.0], [9.322, 0.855, 2.0], [10.459, 1.992, 2.0], [0.855, 3.665, 2.0], [1.992, 4.802, 2.0], [3.665, 6.511, 2.0], [4.802, 7.648, 2.0], [6.511, 9.322, 2.0], [1.974, 10.472, 2.007], [3.683, 0.842, 2.007], [4.815, 1.974, 2.007], [6.498, 3.683, 2.007], [-0.018, 5.666, 5.749], [2.853, 8.485, 5.776], [11.299, 0.028, 5.789], [2.815, 2.851, 5.746], [1.395, 4.274, 7.156], [4.243, 7.089, 7.259], [1.45, 9.934, 7.151], [4.249, 1.421, 7.099], [2.77, 5.675, 8.636], [5.706, 8.495, 8.702], [2.893, 0.055, 8.579], [5.661, 2.744, 8.606], [4.441, 10.152, 10.02], [6.65, 0.92, 10.083], [-5.626, -0.031, 5.768], [-2.818, 2.81, 5.786], [5.637, -5.65, 5.789], [-2.825, -2.841, 5.742], [-4.196, -1.462, 7.199], [-1.421, 1.425, 7.277], [-4.265, 4.214, 7.175], [-1.441, -4.257, 7.165], [-2.838, -0.054, 8.69], [-0.017, 2.93, 8.648], [-2.929, -5.652, 8.602], [0.043, -2.83, 8.484], [-1.376, 4.422, 10.064], [1.243, -4.286, 10.011], [4.058, 4.05, 9.964], [7.05, 7.017, 10.187], [5.687, 5.283, 11.463], [9.207, 9.991, 14.051], [-0.388, 6.055, 11.794], [7.979, 2.919, 10.886], [2.874, 2.868, 10.686], [8.688, 8.655, 12.96], [-1.366, -1.563, 9.983], [1.674, 1.719, 9.96], [0.151, -0.583, 11.676], [4.097, 6.863, 13.863], [-2.205, -3.445, 11.376], [2.707, -2.596, 11.229], [-0.819, -0.414, 13.162], [0.844, 1.047, 11.402], [3.664, 7.667, 12.311], [1.525, -1.635, 12.19], [6.976, 4.037, 11.806], [5.239, 5.665, 13.151]], "held_atoms": [0, 1, 2, 3, 4, 5, 6, 7, 8, 9, 10, 11, 12, 13, 14, 15, 16, 17, 18, 19, 20, 21, 22, 23, 24, 25, 26, 27, 28, 29, 30, 31], "kicked_atoms": [74], "direction_of_the_kick": [0, 0, 1], "moves_of_over_0.2_Å_by_the_end_of_the_trial_at_8.725_eV": {"Ge 63": [-0.05, 0.05, 0.37], "O 67": [0.38, 0.23, 0.23], "Ge 70": [-0.06, 0.09, 0.45], "O 74": [0.15, -1.02, 4.68]}}, "run_times": ["r²SCAN relaxation in VASP (80 atoms): 1,156 s on 32 vCPUs (AMD EPYC).", "single point in VASP (r²SCAN), 7 runs (79 to 80 atoms): 95 to 1,588 s each on 32 vCPUs (AMD EPYC, Intel Xeon).", "single points of a free atom or molecule in VASP, in several spin states (r²SCAN) (1 atoms): 37 s on 16 vCPUs (AMD EPYC).", "a leg of a r²SCAN trajectory in VASP, 23 runs (80 atoms): 2,709 to 8,060 s each on 32 vCPUs (AMD EPYC, Intel Xeon).", "single points in VASP (r²SCAN, r²SCAN+rVV10, PBEsol, RPBE), 2 runs (79 to 80 atoms): 395 to 448 s each on 32 vCPUs (AMD EPYC).", "single points of a free atom or molecule in VASP, in several spin states (r²SCAN, r²SCAN+rVV10, PBEsol, RPBE) (1 atoms): 45 s on 16 vCPUs (AMD EPYC).", "r²SCAN single point in VASP, with Bader's charges by critic2 (80 atoms): 151 s on 32 vCPUs (AMD EPYC).", "single points in VASP (r²SCAN, HSE06), 2 runs (79 to 80 atoms): 1,591 to 2,174 s each on 32 vCPUs (AMD EPYC).", "single points of a free atom or molecule in VASP, in several spin states (r²SCAN, HSE06) (1 atoms): 55 s on 16 vCPUs (AMD EPYC)."]}